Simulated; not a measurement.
{"formula": "V2W3Al", "space_group": "C2/m", "property": "relaxed structure and formation energy", "method": {"name": "r²SCAN", "program": "dft", "known_error": "On alloys and other crystals with few anions or none in our tests, it missed measured formation enthalpies by 0.05 eV per atom and volumes by 1.5% on average. Its competing phases and elements may have used any of our builds. Put on one zero, their energies agreed within 0.13 meV per atom in nine of ten, but about one magnetic run in fifty ended in another state."}, "notes": ["A learned potential took the relaxation's first steps, and DFT finished it. No distortion of lower symmetry was looked for, except any that an order of spins or orbitals brings, so the crystal may be unstable against one.", "In our tests the cohesive energies of 22 transition metals missed by 0.4 eV per atom on average, and a compound carries its elements' errors in proportion.", "The states at the Fermi level are averaged over about 0.1 eV.", "A label such as V1 counts that element's sites, in the structure's order.", "The formation energy is relative to bcc V, bcc W and fcc Al.", "Our list of phases has no other structure of this formula, so none was compared."], "structure": {"cell": {"a": 13.088, "b": 4.395, "c": 7.597, "beta": 125.14}, "sites": [["V", "4i", 0.0357, 0, 0.2029], ["V", "4i", 0.207, 0, 0.0331], ["W", "4i", 0.1232, 0, 0.6266], ["W", "4i", 0.2871, 0, 0.4457], ["W", "4i", 0.4587, 0, 0.2864], ["Al", "4i", 0.3728, 0, 0.8685]], "relaxed_in": "r²SCAN", "before_relaxation": {"source": "a calculated one from the Alexandria database", "space_group": "C2/m", "cell": {"a": 13.169, "b": 4.416, "c": 7.641, "beta": 125.15}, "sites": [["V", "4i", 0.0356, 0, 0.2027], ["V", "4i", 0.2068, 0, 0.0331], ["W", "4i", 0.1235, 0, 0.6271], ["W", "4i", 0.287, 0, 0.4458], ["W", "4i", 0.4587, 0, 0.2863], ["Al", "4i", 0.3728, 0, 0.8687]]}}, "values": {"formation_energy_eV_per_atom": -0.078, "energy_above_hull_meV_per_atom": 100, "cohesive_energy_eV_per_atom": 6.22, "band_gap_eV": 0.0, "states_at_fermi_level_per_eV_per_atom": 0.69, "unenhanced_sommerfeld_coefficient_mJ_per_K2_per_mol_of_atoms": 1.63, "density_g_per_cm3": 12.65, "volume_Å3_per_atom": 14.89, "magnetic_order": "none", "formation_energy_with_spin_orbit_eV_per_atom": -0.07, "band_gap_with_spin_orbit_eV": 0.0, "states_at_fermi_level_with_spin_orbit_per_eV_per_atom": 0.68, "dimensions_of_bonding": 3, "is_polar": false, "nearest_neighbours_Å": {"V–V": 2.6, "V–W": 2.61, "W–Al": 2.67}, "neighbours": {"V1": "3 V (1 at 2.60, 1 at 2.66 and 1 at 3.17 Å), 7 W at 2.64 to 3.19 Å and 4 Al (2 at 2.70 and 2 at 3.10 Å)", "V2": "4 V (1 at 2.60, 2 at 2.65 and 1 at 3.17 Å), 7 W (3 at 2.61 to 2.69 and 4 at 3.06 to 3.14 Å) and 3 Al (2 at 2.72 and 1 at 3.07 Å)", "W1": "5 V at 2.61 to 3.14 Å, 8 W (5 at 2.64 to 2.69 and 3 at 3.12 to 3.14 Å) and 1 Al at 2.67 Å", "W2": "4 V (1 at 2.67, 1 at 2.69 and 2 at 3.19 Å), 7 W (5 at 2.69 to 2.72 and 2 at 3.11 to 3.14 Å) and 3 Al (1 at 2.73 and 2 at 3.03 Å)", "W3": "5 V (2 at 2.64, 1 at 2.69 and 2 at 3.06 Å), 7 W (4 at 2.69 to 2.77 and 3 at 3.11 to 3.12 Å) and 2 Al at 2.69 and 3.04 Å", "Al": "6 W at 2.67 to 3.04 Å, 7 V (4 at 2.70 to 2.72 and 3 at 3.07 to 3.10 Å) and 1 Al at 2.72 Å"}, "lowest_mixture_of_other_formulas": [{"formula": "VW3", "space_group": "Fm-3m", "share_of_atoms": 0.667, "formation_energy_eV_per_atom": -0.092, "structure_is_from": "the Materials Project"}, {"formula": "VAl", "space_group": "P2_1/m", "share_of_atoms": 0.333, "formation_energy_eV_per_atom": -0.351, "structure_is_from": "OQMD"}], "energy_above_that_mixture_meV_per_atom": 100}, "notes_on_the_results": {"notes": ["The values with spin–orbit coupling rest on a further run, with no atom moved. All the others leave it out. The coupling's change in the states at the Fermi level is only rough, above all near a band's edge, since its tetrahedra aren't corrected for the bands' curvature.", "The hull is built from a list of measured and predicted phases of these elements, in the same method. Most of those were relaxed by a learned potential and then loosely by DFT, which in a few left the potential's cell as it was. Where a further search of such a phase's structure and magnetic order ended lower and lowers the hull, that result counts.", "No lower state came from starting with parallel or opposed spins."]}, "run_times": {"relaxation_and_ground_state": ["The learned potential PET-OMat, first guess at the structure, which DFT may not use (12 atoms): 7 s on 4 vCPUs (AMD EPYC).", "r²SCAN single point, 3 runs (12 atoms): from 19 s (192 k-points, light settings) to 29 s (60 k-points, spin-polarised) on 4 vCPUs (Intel Xeon), summing to 69 s.", "r²SCAN single point, 9 runs: from 13 s (12 atoms, 192 k-points, spin-polarised, light settings) to 63 s (24 atoms, 120 k-points, spin-polarised, light settings) on 16 vCPUs, summing to 4.5 min.", "r²SCAN relaxation (12 atoms, 240 k-points, 6 steps): 19 s on 16 vCPUs (AMD EPYC).", "r²SCAN single point with band energies (12 atoms, 270 k-points, bands at 314 k-points): 23 s on 16 vCPUs (Intel Xeon).", "r²SCAN single point with density of states (12 atoms, 135 k-points, 1,080-point k-mesh for the density of states): 20 s on 16 vCPUs (Intel Xeon).", "r²SCAN+SOC single point with density of states (12 atoms, 135 k-points, 1,080-point k-mesh for the density of states): 66 s on 16 vCPUs (Intel Xeon).", "Together these used 1.8 vCPU-hours."]}}